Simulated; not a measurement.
{"formula": "BaTb2S4", "space_group": "Pnma", "property": "doping limits", "method": {"name": "r²SCAN+rVV10 supercells of the charged native defects, at one k-point, corrected for their size, and set against HSE06's band edges", "program": "VASP 6.6.1, with our DFT code for the band edges and the permittivity, and pydefect 0.10.1 for the correction", "known_error": "Where two crystals' limits differed by 0.75 eV or more, the one with the lower value had reached the higher measured carrier density in 26 of 26 p-type pairs, mostly against three oxides, and 36 of 47 n-type ones, and in wide gaps the limits can be too hopeful by 0.7 eV or more."}, "notes": ["The limits are from vacancies of Ba, Tb and S; interstitial Ba, Tb and S; the antisites S on Ba, S on Tb, Ba on S, Tb on S, Tb on Ba and Ba on Tb. Of the sites of S, only three were calculated. Net charges are in brackets, with any spin. With its electrons paired, each is taken at its usual charges, or, if it has none, at growing charges of both signs, up to one that is too great for it, and beyond 4 only as far as its ions' full charges lead. Unpaired electrons are tried where one of those states has a level for them. A listed state needn't be the defect's stable one anywhere in the gap, and at a high charge may include carriers that the host traps beside it. The supercell has 84 atoms, and its images lie 12.1 Å apart. There, at one mean-value k-point, away from Γ, VASP relaxed 114 defect structures with PBEsol, and then, with r²SCAN+rVV10, each defect's best at each charge that it held. A relaxation stops, often at its first step in the second functional, once it is predicted to gain under 4 meV more in the first or 8 meV in the second, and that gain is counted. One that runs out of steps may have up to 50 meV left. The size correction (after Kumagai and Oba) uses a static permittivity of 13.7 to 15.5 by axis.", "A limit is the Fermi level at which the first of these native defects costs nothing, and says nothing of whether a dopant dissolves or is shallow.", "The remaining notes are on the crystal's structure and ground state.", "Tb is calculated as trivalent, with its 4f electrons held in the core, so their moment and levels are left out. Its PAW file is pslibrary's, regenerated with an added f projector that was set by agreement with VASP.", "The gap in r²SCAN+rVV10 is usually too narrow, but the 4f levels that are left out, above all Pr's and Tb's, can really lie inside a wide gap, and make the real one narrower still."], "values": {"host_band_gap_eV": 2.58, "p_type_limit_above_valence_band_eV": -0.17, "n_type_limit_below_conduction_band_eV": -1.0, "growth_for_these_limits": "the best for each doping"}, "structure": {"cell": {"a": 12.22, "b": 4.044, "c": 14.525}, "sites": [["Ba", "4c", 0.2432, 0.25, 0.1614], ["Tb", "4c", 0.0697, 0.25, 0.392], ["Tb", "4c", 0.0781, 0.25, 0.8979], ["S", "4c", 0.0808, 0.25, 0.5781], ["S", "4c", 0.2916, 0.25, 0.8345], ["S", "4c", 0.3737, 0.25, 0.5229], ["S", "4c", 0.4791, 0.25, 0.2827]], "relaxed_in": "r²SCAN+rVV10", "starting_structure": "a calculated one from the Materials Project"}, "ground_state": {"method": "r²SCAN+rVV10", "program": "our DFT code", "energy_above_hull_meV_per_atom": 0, "magnetic_order_without_4f_moments": "none"}, "notes_on_the_results": {"notes": ["Aligned by the mean electrostatic potential, HSE06's valence-band top lies 0.36 eV below r²SCAN+rVV10's, and its conduction-band bottom 0.18 eV above r²SCAN+rVV10's, whose gap is 2.04 eV with the supercell's settings. The 4f electrons of Tb are held in the core, so any band edge, level or trapping that they would bring is left out. The chemical potentials are bounded by the crystal's competing phases, calculated in our DFT code with r²SCAN+rVV10 at 0 K. Any lower form of its own formula is ignored.", "p-type limit: −0.17 eV, counted from the valence-band top into the gap, and so inside the band. Only with the Fermi level there would the S vacancy (2+) and Tb on Ba (+) cost nothing. In a gap this wide, the error in that edge leaves it open whether p-type doping is hindered. This is in the growth that favours p-type doping most, with chemical potentials, counted from the elements at 0 K, of −4.78 eV for Ba, −6.05 eV for Tb and −0.17 eV for S, in equilibrium with solid BaS₃ from the Materials Project.", "In that growth, with the Fermi level at the valence-band top, the formation energies, in the order in which the donors would pin it, are 0.35 eV for the S vacancy (2+), 0.17 eV for Tb on Ba (+), 1.24 eV for interstitial Tb (3+), 2.13 eV for Ba on S (4+), 3.32 eV for Tb on S (5+), 4.28 eV for Tb on S (4+, spin 1/2), 1.21 eV for S on Tb (+), 3.88 eV for Ba on S (3+, spin 1/2), 3.04 eV for interstitial Ba (2+), 3.27 eV for interstitial Tb (2+, spin 1/2), 6.01 eV for Tb on S (3+), 2.12 eV for S on Ba (+, spin 1/2), 6.56 eV for Ba on S (2+), 8.47 eV for Tb on S (2+, spin 1/2) and 10.73 eV for Tb on S (+, spin 1). Around the S vacancy (2+), its 3 nearest Tb (at first 2.72 to 2.77 Å away) move about 0.3 Å outwards.", "n-type limit: −1.00 eV, counted from the conduction-band bottom into the gap, and so inside the band. Only with the Fermi level there would the Ba vacancy (2−) cost nothing. This is in the growth that favours n-type doping most, with chemical potentials, counted from the elements at 0 K, of −1.62 eV for Ba, −1.42 eV for Tb and −3.28 eV for S, in equilibrium with solid BaS from the Materials Project and solid TbS from the Materials Project.", "In that growth, with the Fermi level at the conduction-band bottom, the formation energies, in the order in which the acceptors would pin it, are 2.00 eV for the Ba vacancy (2−), 1.05 eV for Ba on Tb (−), 3.46 eV for the Tb vacancy (3−), 5.90 eV for S on Ba (4−), 3.19 eV for interstitial S (2−), 5.94 eV for S on Ba (3−, spin 1/2), 7.09 eV for S on Tb (3−), 4.92 eV for the Tb vacancy (2−, spin 1/2), 5.62 eV for S on Ba (2−), 3.74 eV for interstitial S (−, spin 1/2), 8.20 eV for S on Tb (2−, spin 1/2), 6.33 eV for Tb on S (−), 7.46 eV for S on Ba (−, spin 1/2) and 8.65 eV for S on Tb (−). Where a defect costs more at a greater charge, by these energies it never takes that charge with the Fermi level in the gap. Around the Ba vacancy (2−), its 8 nearest S (at first 3.19 to 3.38 Å away) move about 0.1 Å outwards.", "HSE06 often falls short in a gap this wide. DD-RSH-CAM, a hybrid whose exact exchange follows the crystal's screening in r²SCAN, puts the band edges 3.0 eV apart, by our DFT code and without spin–orbit coupling. With its edges in place of HSE06's, the same defects would give a p-type limit of 0.07 eV and an n-type limit of −0.78 eV. In our tests on four oxides and nitrides, published n-type limits lay within about 0.2 eV of DD-RSH-CAM's, and three p-type ones between the two hybrids'.", "S on Ba (2+), S on Tb (3+) and S on Tb (2+) are left out, since each doesn't hold that charge here, and takes electrons from the valence band or from distant atoms. The S vacancy (2−), the S vacancy (−), S on Tb (5−), S on Tb (4−), Ba on S (2−), Ba on S (−), Tb on S (3−) and Tb on S (2−) are left out, since each doesn't hold that charge here, and gives electrons to the conduction band or to distant atoms. Whether a defect holds a charge was tested only in PBEsol or r²SCAN, so a state that is left out might be held with the Fermi level between r²SCAN's band edge and HSE06's. Both limits lie beyond r²SCAN's own band edges, so such a state could pin the Fermi level sooner. A hole or an electron in a wide orbital that is made of a band's own states is taken to move with that band's edge from r²SCAN to HSE06. The formation energies above include that change, which is 0.36 eV for Ba on S (2+), 0.18 eV for Tb on S (+, spin 1) and 0.72 eV for Tb on S (−). Far inside a band, a charge state that wasn't calculated can form first. So may one that the defect doesn't hold at the band's edge. Such a limit can therefore be too hopeful, by up to about 1 eV."]}, "run_times": {"this_property": ["Our DFT code, r²SCAN single point (28 atoms, 12 k-points): 29 s on 4 vCPUs (Intel Xeon).", "Our DFT code, r²SCAN single point (28 atoms, 81 k-points): 12 s on 16 vCPUs (Intel Xeon).", "Our DFT code, r²SCAN single point with band energies (28 atoms, 12 k-points, bands at 45 k-points): 22 s on 16 vCPUs (Intel Xeon).", "Our DFT code, r²SCAN single point with band energies, 2 runs (28 atoms, bands at 4 k-points): 35 s (24 k-points) and 40 s (12 k-points) on 4 vCPUs (Intel Xeon).", "Our DFT code, HSE06 single point (28 atoms, 12 k-points): 2.6 min on 32 vCPUs (Intel Xeon).", "Our DFT code, r²SCAN DFPT Γ-point phonons, permittivity and Born charges with their ground state (28 atoms, 24 k-points, 160-point k-mesh for the field's response in a reduced basis): 34 min on 16 vCPUs (Intel Xeon).", "pydefect, finite-size charge corrections, 145 runs: 2 to 3 s each on 4 vCPUs, summing to 6.0 min.", "Our DFT code, r²SCAN DFPT permittivity and Born charges with their ground state (28 atoms, 24 k-points, 160-point k-mesh for the field's response in a reduced basis): 13 min on 16 vCPUs (AMD EPYC).", "Our DFT code, RPA@r²SCAN dielectric matrix at one q-point with its ground state (28 atoms, 2 k-points, 2,995 empty bands, 100 eV screening cutoff): 4.3 min on 16 vCPUs (Intel Xeon).", "Our DFT code, DD-RSH-CAM single point (28 atoms, 12 k-points): 2.9 min on 32 vCPUs (Intel Xeon).", "Its runs, timed or not, include those on the perfect crystal, and any on an element, but not those behind its hull of competing phases."]}}